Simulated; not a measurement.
{"formula": "LiMnF4", "space_group": "P2_1/c", "property": "electric field gradients and quadrupole couplings", "method": {"name": "r²SCAN+U (U = 1.7 eV on Mn)", "program": "dft", "known_error": "In our tests on 74 crystals, none a known magnet or with a U, 83 quadrupole couplings lay typically 10% from the measured ones, but small ones can be far off, and in four salts with nearly degenerate d orbitals Fe's Mössbauer splittings were mostly 1.6 to 3 times too large."}, "notes": ["The gradients are for atoms at rest. Vzz is the tensor's principal value of largest size. A coupling is the size of eQVzz/h, for the isotope's tabulated quadrupole moment Q (Stone, IAEA, INDC(NDS)-0833, 2021). A site's number counts its element's sites in the structure's order.", "The gradients are those of the magnetic state, whose order, uneven filling of the orbitals or slight distortion can give a site a gradient or an asymmetry that the structure's symmetry forbids. Where it makes a site's atoms differ, the largest is given. An NQR line leaves out the hyperfine field of that order, which would split it.", "The remaining notes are on the crystal's structure and ground state.", "In our tests on five chlorides and bromides, the gap in r²SCAN with a U was up to 1.5 eV too narrow. We have tested no fluoride, whose gap may be several eV too narrow.", "r²SCAN+U can choose the wrong magnetic order, or give one to a crystal that really has none."], "caution": "The crystal's structure or ground state is in some doubt; see the notes after the results.", "values": {"sites": {"Li": {"Vzz_1e21_V_per_m2": 0.03, "asymmetry": 0.64, "isotope": "7Li", "quadrupole_coupling_size_MHz": 0.029, "highest_NQR_line_MHz": 0.015}, "Mn": {"Vzz_1e21_V_per_m2": -3.03, "asymmetry": 0.12, "Vzz_axis": "at 80° to its shortest bond (to F)", "isotope": "55Mn", "quadrupole_coupling_size_MHz": 24.2, "highest_NQR_line_MHz": 7.24}, "F1": {"Vzz_1e21_V_per_m2": 10.6, "asymmetry": 0.45}, "F2": {"Vzz_1e21_V_per_m2": 10.2, "asymmetry": 0.47}}}, "structure": {"cell": {"a": 5.401, "b": 4.626, "c": 5.716, "beta": 113.51}, "sites": [["Li", "2a", 0, 0, 0], ["Mn", "2d", 0.5, 0, 0.5], ["F", "4e", 0.1735, 0.1852, 0.3575], ["F", "4e", 0.3483, 0.7163, 0.6377]], "relaxed_in": "r²SCAN+U (U = 1.7 eV on Mn)", "starting_structure": "a calculated one from the Open Quantum Materials Database"}, "ground_state": {"method": "r²SCAN+U", "program": "dft", "energy_above_hull_meV_per_atom": 0, "magnetic_order": "ferromagnetic", "kind_of_order_is_decided_in_this_method": false}, "notes_on_the_results": {"notes": ["Among the atoms of Mn, Vzz lies along 2 different directions.", "By Löwdin's projections, Mn's d orbitals hold 4.86 electrons, and dxy + dx²−y² − (dxz + dyz)/2 − dz² is −0.45, with z along the axis of Vzz. These counts move charge from anions to cations, so they compare only between sites with like neighbours, and to about 0.03 electron. A positive imbalance makes Vzz more positive, but uneven p orbitals, which aren't counted, often outweigh it.", "The remaining notes are on the crystal's structure and ground state.", "The magnetic order is undecided, since the lowest states are too close to rank with confidence.", "The gap depends on the order: in r²SCAN+U and on the same k-points, another state, with opposed spins and no net moment, has a gap that is 0.14 eV wider.", "The electrons with a U may settle in several states, and this is the lowest that a search found in this cell."]}, "run_times": {"this_property": ["r²SCAN+U single point with electric field gradients (12 atoms, 288 k-points, spin-polarised): 17 s on 16 vCPUs (AMD EPYC).", "r²SCAN+U single point (12 atoms, 288 k-points, spin-polarised): 18 s on 16 vCPUs (AMD EPYC).", "Together these used 9.3 vCPU-minutes."]}}